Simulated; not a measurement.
{"formula": "SiO2", "space_group": "P3_221", "property": "point defect", "of": {"defect": "P on O's site"}, "method": {"name": "HSE06 supercell at one k-point, with the atoms relaxed from where r²SCAN left them after a search in PBEsol, and corrected for its size", "program": "VASP 6.6.1, with our DFT code for the band gap and the permittivities, and pydefect 0.10.1 for the correction", "known_error": "This sort of defect wasn't checked systematically, but donors' levels deeper than 0.1 eV were 0.3 eV from measured ones on average, and anion vacancies' 0.5 eV; those tests had no relaxation in the hybrid. This method failed a later check on impurities of many sorts, though it would have passed without the cases in Ge. It missed 11 of 52 measured levels, and we allowed at most a fifth. With each missed one put at a band edge, it was off by 17% of the gap on average, and a guess of mid-gap by 24%. That leaves out 54 more, which it hadn't settled or hadn't been run for. Of the 33 in hosts other than Ge it missed 2, and was off by 9%, against that guess's 24%."}, "notes": ["Charges from +3 to −1 were calculated, in a supercell of 72 atoms whose images lie 9.8 Å apart. There, at one mean-value k-point, away from Γ, VASP relaxed 26 defect structures with PBEsol, and then, with r²SCAN, the best at each charge that the defect held. A relaxation stops, often at its first step in the second functional, once it is predicted to gain under 4 meV more in the first or 8 meV in the second, and that gain is counted. One that runs out of steps may have up to 50 meV left. The size correction (after Kumagai and Oba) uses a static permittivity of 4.4 to 4.6 by axis.", "The remaining notes are on the crystal's structure and ground state.", "The gap in r²SCAN is typically 20 to 30% too narrow, by our tests."], "caution": "Some of these results are doubtful; see the notes after them.", "structure": {"cell": {"a": 4.923, "c": 5.418}, "sites": [["Si", "3a", 0.4693, 0, "2/3"], ["O", "6c", 0.1448, 0.7315, 0.5483]], "relaxed_in": "r²SCAN", "starting_structure": "a measured one from the Crystallography Open Database"}, "values": {"stable_charges": null, "transition_levels": null}, "ground_state": {"method": "r²SCAN", "program": "our DFT code", "energy_above_hull_meV_per_atom": 0, "magnetic_order": "none"}, "notes_on_the_results": {"notes": ["The defect's levels aren't settled, since at a charge of +3 and +1 the whole cell rearranged. Started from the same rearrangement, the perfect supercell gains nothing that matters in PBEsol, so the rearrangement is the defect's own, and reaches too far for this cell. The study goes on without counting those runs of the defect, so none of the numbers below is settled.", "VASP then relaxed the perfect cell and seven of the defect's structures in HSE06, on the same lattice. The perfect cell's atoms moved by up to 0.02 Å, which gained 0.05 eV, and the defect's structures were given the same moves beforehand. The valence-band top is the perfect cell's highest level, moved by r²SCAN's step from its k-point to the true top. The gap of 7.81 eV is HSE06's by our DFT code on r²SCAN's structure, plus the 0.03 eV by which relaxing widened it at the cell's k-point.", "As the Fermi level rises through the gap, the defect's charge goes from +3 to +2, then +1, then 0, then −1. (+3/+2) lies 1.47 eV above the valence-band top and 6.34 eV below the conduction-band bottom. (+2/+1) lies 1.92 eV above the valence-band top and 5.89 eV below the conduction-band bottom. (+1/0) lies 2.13 eV above the valence-band top and 5.68 eV below the conduction-band bottom. (0/−1) lies 4.94 eV above the valence-band top and 2.87 eV below the conduction-band bottom.", "Counting from the valence-band top, the study from r²SCAN's energies, in HSE06's gap of 7.78 eV on r²SCAN's structure, has (+3/+2) at 1.40 eV; (+2/+1) at 1.82 eV; (+1/0) at 2.11 eV; (0/−1) at 4.99 eV.", "At a charge of −1, it has 2 Si at 2.08 Å, where O had 2 Si at 1.61 Å, and lies 0.8 Å off the site. At a charge of 0, with one unpaired electron and 77% of the atoms' spin on one P, it has 2 Si at 2.15 Å, where O had 2 Si at 1.61 Å, and lies 0.8 Å off the site. At a charge of +1, it has 2 Si at 2.23 Å, where O had 2 Si at 1.61 Å, and lies 0.8 Å off the site. At a charge of +2, with one unpaired electron and 76% of the atoms' spin on one P, it has 1 O at 1.85 Å and 1 Si at 2.14 Å, where O had 2 Si at 1.61 Å (of which 1 Si is now 3.21 Å away), and lies 1.3 Å off the site, and one Si atom has moved 1.5 Å away from the defect's site. At a charge of +3, it has 2 O at 1.82 Å, where O had 2 Si at 1.61 Å (of which 2 Si are now 2.26 to 3.46 Å away), and lies 1.8 Å off the site, and one Si atom has moved 1.4 Å away from the defect's site.", "The defect's own relaxation in HSE06 gained 0.04 eV at +3, 0.03 eV at +2, 0.02 eV at +1, 0.02 eV at 0 and 0.03 eV at −1.", "At a charge of −1 the defect can capture a hole from the valence-band top, which frees 4.94 eV. Its luminescence isn't settled, since its levels aren't, so these numbers are only for information. The atoms then move, by 2.4 amu^½ Å in mass-weighted distance, and give 1.05 eV to phonons, so the emission peaks at 3.89 eV. Of that relaxation, 0.39 eV is the correction for the cell's size, mostly for the ions' polarisation beyond it. The motion and its forces are only those within the cell. By the forces that set off that motion, the phonons' mean energy is 90 meV, and so the Huang–Rhys factor is 12. That makes the band 0.72 eV wide at half its height in the cold, and 0.75 eV at 300 K. The two states' parabolas cross 3.6 eV up, which is the classical barrier to capture without light. Any error in HSE06's gap passes into these energies.", "At a charge of +3, +2 and +1 at least one starting structure didn't settle, or rearranged the whole cell, and is left out.", "These further numbers aren't settled. States at a charge of +3 and +1 aren't counted, since the whole cell rearranged before the hybrid's own relaxation. If they are counted, then by HSE06's own states, at +3, +2, +1, 0 and −1, (+3/+1) lies 1.73 eV above the valence-band top, and (+1/0) lies 2.69 eV above the valence-band top.", "No charge more positive than +3 was calculated, though it may reach one, so a level may be missing. Only the nearest neighbours are listed, so longer bonds may be left out.", "No functional gave this defect settled charges or levels, so there are none to compare. The defect wasn't calculated in DD-RSH-CAM."]}, "run_times": {"this_property": ["Our DFT code, r²SCAN single point (9 atoms, 5×5×5 k-mesh): 3 s on 4 vCPUs (AMD EPYC).", "Our DFT code, HSE06 single point with band energies (9 atoms, 4×4×4 k-mesh, bands at 3 k-points): 11 s on 16 vCPUs (AMD EPYC).", "Our DFT code, r²SCAN single point with band energies (9 atoms, 180 k-points, bands at 4 k-points): 4 s on 4 vCPUs (AMD EPYC).", "Our DFT code, r²SCAN DFPT Γ-point phonons, permittivity and Born charges with their ground state (9 atoms, 5×5×5 k-mesh, further k-points of its own for the field's response): 11 s on 16 vCPUs (AMD EPYC).", "pydefect, finite-size charge corrections, 37 runs: 2 to 3 s each on 4 vCPUs, summing to 86 s.", "Its runs, timed or not, include those on the perfect crystal, and the semilocal search for the defect's structures."]}}